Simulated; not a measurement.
{"property": "capture of carriers at a defect's level", "host": "wurtzite AlN", "formula": "AlN", "space_group": "P6_3mc", "defect": "Hf on a site of Al next to Li on a site of Al", "symbol": "Hf_Al–Li_Al", "level": "(+1/0)", "series": ["Capture at the levels of Hf_Al–Li_Al in wurtzite AlN", "Capture at the (+1/0) level of Hf_Al in wurtzite AlN, alone and with a neighbouring defect", "Capture at the (+1/0) level of Li_Al in wurtzite AlN, alone and with a neighbouring defect"], "method": "Every value is calculated by DFT, and not measured, in our plane-wave PAW DFT code. Each is under its method's name: the screened hybrid HSE06; DD-r²SCAN, which is r²SCAN with a share of 1/ε∞ = 0.236 of unscreened exact exchange; the middle-range hybrid HISS; or plain r²SCAN, whose gap is too narrow. The cell has 160 sites, on r²SCAN's lattice, with one mean-value k-point and smooth cutoffs centred on 480 eV (HSE06 and HISS) and 510 eV (DD-r²SCAN and r²SCAN). Each charge's start came from a search of many sites, shapes and spins in r²SCAN and HSE06, on an earlier build. HSE06 relaxed those starts. To find two states that a downhill path joins, one charge's structure is then given the other charge and relaxed. Each method relaxed both states at those spins, and followed each along the line through the minima, with closed shells kept unpolarised. Lower electronic states were searched for at both minima's structures, and not at the other points. The points take a looser SCF tolerance than the default, which moved a test's energy by under 0.2 meV. Where the carrier leaves its orbital on the defect, the difference of the two curves is extended as a straight line. Levels have Kumagai and Oba's correction (Phys. Rev. B 89, 195205), and count from that method's own band edges. The ions beyond the cell are added, as a second vibration that a point charge displaces, to the relaxation energies, Huang–Rhys factors, light, barriers and cross-sections. Cross-sections follow Alkauskas, Yan and Van de Walle (Phys. Rev. B 90, 075202), on each method's anharmonic curves. All take HSE06's electron–phonon coupling with the bands within 26 meV of the edge, uncorrected for the cell's charge, and a point charge's Sommerfeld factor at HSE06's harmonic mean mass. That analysis is by our own code. There is no spin–orbit coupling, dispersion term, vibrational entropy or narrowing of the gap by vibrations.", "lab_check": {"result": "This kind missed most of the marks that were set before it was compared with measurements. Only its levels passed. The figures are HSE06's, mostly for Si, Ge and GaN, and no gate oxide or silicon nitride was checked.", "levels": "Passed in HSE06 and DD-r²SCAN, and missed in the other two. 55 of 57 were found, and missed by 0.13 eV on average (10% of the gap), and by up to 0.67. DD-r²SCAN's missed by 0.13, HISS's by 0.18 and r²SCAN's by 0.28. Differences within a host missed by 0.14 eV, which is 90% of their mean size, though those over 0.2 eV had the right sign in 93% of pairs. The only three in oxides (Ga₂O₃ and ZnO) were all about 0.4 eV too shallow (34 to 71% of their depth). HSE06's gaps of GaN and AlN are 8% too narrow, and the other hybrids' 5 to 16% too wide. Oxides' gaps may be further off.", "relaxation_energies": "Missed. 20 were too large by 0.17 eV on average (53% of the measured mean), as an offset and not a factor, and the other hybrids' were larger still. In GaN about 0.07 eV of that comes from how the measured ones are defined. Changes within a host were good to 28%, and those over 0.1 eV had the right sign in 96% of pairs. Ten phonon energies were 37% too low, largely as they leave out the ions beyond the cell.", "light": "Missed. All 16 energies were too low, by 0.45 eV on average (17%; DD-r²SCAN's missed by 12% and HISS's by 11%) and by up to 1.3 in ZnO, though changes over 0.2 eV within a host all had the right sign. Ten widths in GaN were within 11% on average, but their order was unreliable.", "cross_sections": "Missed badly. 30 of 44 got a value. The 16 that release under three times their relaxation energy were off by a median factor of 10, and by up to 10⁵. The other 14 were off by a median factor of about 6,000, and by up to 10¹⁰ or more, nearly all too low, as were all 7 at attractive centres.", "barriers": "Missed. The cross-sections' own had a value for only 11, which missed by 0.02 eV on average, or as much as their size. Of the 16 classical barriers on the curves, 8 were under 0.1 eV, and the rest were 0.12 to 2.3 eV. So a high barrier or a small cross-section here doesn't show that the real capture is slow."}, "known_error": "A random sample, of 69 levels of 25 defects, was repeated in HSE06 in a cell about twice as large, at one k-point. In gaps over 2 eV the levels moved by 0.3% of the gap on average, the relaxation energies by 1.5% of their mean and the barriers by 5% of theirs. In narrower gaps those were 1.3%, 7% and 27%, the last mostly in a few cases. Cross-sections typically moved under twofold, but at worst by over 10⁵ (in Ge). By the later, fuller set of those repeats, about one in nine distances between the minima, and one in seven Huang–Rhys factors, moved by 10% or more. Searching 26 crossings in all coordinates changed their barriers by about 20% of their mean, and lowered 5 by over 0.1 eV. In a small cell, VASP's HSE06 repeated 172 sums of the two relaxation energies to 0.3% of their mean in the wider gaps, and to 0.5% in the narrower. In one more it ended in another electronic state, and was 55% higher. A barrier that rests on an extended curve is rough. Searching 61 defects again, with three times the random moves, found a lower state at 7 of their 183 stable charges (4%).", "definitions": "Q is the mass-weighted distance along the straight line from the higher charge's minimum (x = 0) to the lower's (x = 1). A charge's relaxation energy is its energy at the other's structure above its own minimum. Its phonon energy is from the cell's curvature along Q about that minimum, and its Huang–Rhys factor counts the phonons in its relaxation. A barrier on the curves is the least classical energy at which the two states meet, with the carrier at its band's edge. Tunnelling or a crossing off the line can make a real activation energy far lower, and a repulsive centre's field adds to it. Marcus's is (released − λ)²/4λ, for the mean relaxation energy λ, where the two are within twofold. A capture is inverted if it releases more than the final charge's relaxation energy. Light's energies are vertical ones, between the level and that band's edge. They're given where they lie in the gap and both charges keep the carrier on the defect, and don't show that it glows. A width is at half height, for a Gaussian. It takes one vibration along the line for all those in the cell, and so is narrower than they would give wherever soft and stiff ones both take part. A cross-section is for direct capture by many phonons alone, into one final structure, and is the coefficient over √(3kT/m), with the density-of-states mass. It leaves out capture through excited or hydrogen-like states, other vibrations, Auger capture and light, so a real one can be far larger. The carrier is taken to be in its band, though many oxides trap holes by themselves. A host's atom between the sites, with an empty site beside it, has sometimes just swung aside by about 1 Å, with its bonds whole. A small v is a vacancy.", "notes_with_values_in_HSE06_unless_they_name_another_method": ["Some of these results are doubtful; see the notes after them."], "band_gap_eV": {"HSE06": 5.59, "DD-r²SCAN": 6.65, "HISS": 6.62, "r²SCAN": 4.91}, "level_above_valence_band_eV": {"HSE06": 0.7, "DD-r²SCAN": 1.25, "HISS": 1.17, "r²SCAN": 0.25}, "distance_between_the_minima_u½Å": {"HSE06": 1.29, "DD-r²SCAN": 1.31, "HISS": 1.33, "r²SCAN": 1.18}, "longest_move_of_an_atom_Å": {"HSE06": 0.15, "DD-r²SCAN": 0.15, "HISS": 0.15, "r²SCAN": 0.13}, "part_of_each_relaxation_energy_from_ions_beyond_the_cell_eV": 0.2, "states": [{"charge": 1, "net_spin_μB": 2, "structure_in_HSE06": "One Li lies on a 4-fold site of Al, with 4 N at 1.93 to 2.14 Å. One Hf lies on a 4-fold site of Al, with 5 N at 1.99 to 2.82 Å. Those two atoms are 2.94 Å apart.", "relaxation_is_a_rough_one_from_an_extended_curve_in": "r²SCAN", "relaxation_energy_eV": {"HSE06": 0.78, "DD-r²SCAN": 0.89, "HISS": 0.96, "r²SCAN": 0.57}, "phonon_energy_meV": {"HSE06": 55, "DD-r²SCAN": 58, "HISS": 59, "r²SCAN": 51}, "Huang_Rhys_factor": {"HSE06": 12.0, "DD-r²SCAN": 14.0, "HISS": 15.0, "r²SCAN": 9.1}}, {"charge": 0, "net_spin_μB": 1, "structure_in_HSE06": "One Li lies on a 4-fold site of Al, with 4 N at 1.91 to 2.26 Å. One Hf lies on a 4-fold site of Al, with 5 N at 1.97 to 2.81 Å. Those two atoms are 2.93 Å apart.", "relaxation_energy_eV": {"HSE06": 0.79, "DD-r²SCAN": 0.95, "HISS": 1.02, "r²SCAN": 0.56}, "phonon_energy_meV": {"HSE06": 62, "DD-r²SCAN": 64, "HISS": 66, "r²SCAN": 57}, "Huang_Rhys_factor": {"HSE06": 11.0, "DD-r²SCAN": 14.0, "HISS": 14.0, "r²SCAN": 8.0}}], "electron_capture": {"reaction": "Hf_Al–Li_Al(+1) + e⁻ → Hf_Al–Li_Al(0)", "centre": "attractive", "energy_released_eV": {"HSE06": 4.89, "DD-r²SCAN": 5.4, "HISS": 5.45, "r²SCAN": 4.66}, "barrier_rests_on_an_extended_curve_in": "HSE06, DD-r²SCAN and HISS", "barrier_on_the_curves_eV": {"HSE06": "over 2.5", "DD-r²SCAN": "over 2.5", "HISS": "over 2.5", "r²SCAN": "not found, as the level stops moving"}, "Marcus's_barrier_eV": {"HSE06": "over 2.5", "DD-r²SCAN": "over 2.5", "HISS": "over 2.5", "r²SCAN": "over 2.5"}, "emitted_light_eV": {"HSE06": 4.1, "DD-r²SCAN": 4.45, "HISS": 4.42, "r²SCAN": 4.11}, "its_width_at_0_K_eV": {"DD-r²SCAN": 0.58, "HISS": 0.63, "r²SCAN": 0.42}, "absorbed_light_that_frees_the_carrier_eV": {"DD-r²SCAN": 6.29, "HISS": 6.41}, "doubts_on_the_cross_section": "In HSE06 the capture releases over three times its relaxation energy, where one vibration gives far too little, and other routes usually take over. An attractive centre often captures much faster through its hydrogen-like states.", "direct_multiphonon_cross_section_at_300_K_cm²": {"HSE06": "under 1e-24", "DD-r²SCAN": "under 1e-24", "HISS": "under 1e-24"}, "in_HSE06": {"coupling_eV_per_u½Å": 0.0046, "coupling_taken_at": "Hf_Al–Li_Al(0)", "Sommerfeld_factor_at_300_K": 11.0}}, "hole_capture": {"reaction": "Hf_Al–Li_Al(0) + h⁺ → Hf_Al–Li_Al(+1)", "centre": "neutral", "energy_released_eV": {"HSE06": 0.7, "DD-r²SCAN": 1.25, "HISS": 1.17, "r²SCAN": 0.25}, "barrier_rests_on_an_extended_curve_in": "DD-r²SCAN and HISS", "barrier_on_the_curves_eV": {"HSE06": 0.0, "DD-r²SCAN": 0.04, "HISS": 0.01, "r²SCAN": 0.06}, "Marcus's_barrier_eV": {"HSE06": 0.0, "DD-r²SCAN": 0.03, "HISS": 0.01, "r²SCAN": 0.05}, "emitted_light_eV": {"DD-r²SCAN": 0.36, "HISS": 0.21}, "absorbed_light_that_frees_the_carrier_eV": {"HSE06": 1.49, "DD-r²SCAN": 2.2, "HISS": 2.2, "r²SCAN": 0.8}, "no_cross_section": "No usable electron–phonon coupling was obtained."}, "agreement_between_methods": {"the_level_lies": {"in the gap's lower half": "HSE06, DD-r²SCAN, HISS and r²SCAN"}, "the_lower_barrier_on_the_curves_is": {"the hole's": "HSE06, DD-r²SCAN and HISS"}, "the_electron's_capture_is": {"inverted": "HSE06, DD-r²SCAN, HISS and r²SCAN"}, "the_hole's_capture_is": {"not inverted": "HSE06 and r²SCAN", "inverted": "DD-r²SCAN and HISS"}, "range_of_λ_among_the_hybrids_as_percent_of_its_mean": 23}, "atoms_in_HSE06": {"orbital_that_takes_the_carrier": "By Löwdin's projections at x = 0.5 and one k-point, which can make like atoms differ, it has 63% on N6 (mostly p) and 5% on N8 (mostly p), and 3% on the half of the atoms that is furthest from the defect.", "bonds_and_near_distances_that_change_most_Å_from_+1_to_0": ["N6–Li1 2.139 → 1.909", "N7–Li1 2.142 → 2.260", "Al1–N6 1.915 → 1.830", "N6–Al3 1.891 → 1.820", "Al2–N6 1.894 → 1.826", "N1–Li1 1.930 → 1.975"], "columns": "atom | place at x = 0, in Å from the defect's middle | move to x = 1, in Å | moments at x = 0 and 1, in μB | Bader charges likewise", "nearest_atoms": ["Li1 | -0.75 0.43 -1.19 | -0.09 -0.10 0.05 | 0.05 0.02 | 0.87 0.87", "Hf1 | 0.75 -0.43 1.19 | 0.02 -0.01 0.00 | 0.01 0.00 | 2.39 2.38", "N1 | 0.88 -0.51 -1.62 | 0.01 0.00 0.01 | 0.02 0.01 | -2.42 -2.43", "N2 | -0.94 0.54 0.78 | 0.03 0.00 0.07 | 0.06 0.02 | -2.16 -2.17", "N3 | 2.47 0.54 0.73 | 0.01 0.01 0.00 | 0.00 0.00 | -2.28 -2.29", "N4 | 0.77 -2.42 0.73 | 0.00 -0.01 0.00 | 0.00 0.00 | -2.29 -2.29", "N5 | 0.78 -0.45 3.28 | 0.01 0.00 0.01 | 0.00 0.00 | -2.30 -2.31", "N6 | -2.54 -0.57 -1.78 | 0.10 0.06 0.04 | 0.68 0.01 | -1.81 -2.44", "N7 | -0.78 2.49 -1.78 | 0.00 0.00 0.00 | 0.68 0.69 | -1.81 -1.80", "Al1 | -2.33 -0.46 -3.68 | -0.01 0.00 0.12 | 0.03 0.00 | 2.48 2.48", "Al2 | -2.32 -2.32 -1.09 | -0.02 0.09 -0.04 | 0.03 0.00 | 2.48 2.48", "Al3 | -3.94 0.48 -1.08 | 0.07 -0.06 -0.05 | 0.03 0.00 | 2.48 2.48", "N8 | -5.43 -0.46 -1.71 | -0.02 0.00 0.01 | 0.04 0.00 | -2.45 -2.48"]}, "curves_in_HSE06": {"columns": "x | Q in u½Å | the cell's energy in eV above its own minimum, of Hf_Al–Li_Al(+1) | of Hf_Al–Li_Al(0). Brackets mark a point that the curve leaves out, as one charge's electrons are changing their state there or before it, and a dash one that wasn't obtained.", "points": ["-2.14 | -2.76 | 2.585 | –", "-1.55 | -2.00 | 1.391 | –", "-1.00 | -1.30 | 0.594 | –", "-0.48 | -0.62 | 0.139 | (0.833)", "0.00 | 0.00 | 0.000 | (0.591)", "0.25 | 0.32 | 0.038 | 0.384", "0.50 | 0.65 | 0.150 | 0.179", "0.75 | 0.97 | 0.333 | 0.046", "1.00 | 1.29 | 0.576 | 0.000", "1.44 | 1.86 | (0.965) | 0.152", "1.86 | 2.41 | – | 0.615", "2.29 | 2.95 | – | 1.418", "2.71 | 3.50 | – | 2.622"]}, "host_crystal": {"primitive_cell_Å": ["3.1071 0.0000 0.0000", "-1.5536 2.6908 0.0000", "0.0000 0.0000 4.9789"], "supercell_matrix": [[-4, 0, 0], [1, -2, 2], [2, 5, 0]], "nearest_image_Å": 12.4, "means_over_directions_in_r²SCAN": {"optical_permittivity": 4.24, "static_permittivity": 8.23, "mean_longitudinal_optical_phonon_meV": 113}, "masses_of_one_band_and_valley_in_HSE06": {"electron": {"density_of_states": 0.3, "harmonic_mean": 0.3}, "hole": {"density_of_states": 1.6, "harmonic_mean": 0.64}}}, "notes_on_the_results": {"notes_with_values_in_HSE06_unless_they_name_another_method": ["This Hf_Al–Li_Al(0) lies 0.02 eV above the lowest that was found at that charge. The level between the two charges' lowest states is at 0.68 eV from the valence band's edge.", "In HSE06 the carrier changes its orbital on the defect between the minima. The curves keep to one orbital, so barriers beyond that change are less sure.", "In r²SCAN the level stops moving along the line before it reaches the conduction band. An excited state, which an extended curve may follow, or other motions could still take it there, so this doesn't show that electrons are captured slowly.", "In r²SCAN the carrier moves to other atoms on the way to the conduction band, and the curves follow it. Its first orbital might still reach the band."]}, "run_times": ["HSE06 relaxation and search for lower electronic states in our DFT code, 3 runs (160 atoms): 26 to 33 s each on one H100.", "HSE06 in our DFT code: both charges' relaxations, the points of both curves, and the searches for lower electronic states (160 atoms): 188 s on one H100.", "HSE06 relaxation of the perfect supercell, and band edges in the primitive cell, in our DFT code (160 atoms): 16 s on one H200.", "HSE06 electron–phonon couplings with the band edges in our DFT code (160 atoms): 104 s on one H100.", "DD-r²SCAN in our DFT code: both charges' relaxations, the points of both curves, and the searches for lower electronic states (160 atoms): 195 s on one H100.", "DD-r²SCAN relaxation of the perfect supercell, and band edges in the primitive cell, in our DFT code (160 atoms): 17 s on one H200.", "HISS in our DFT code: both charges' relaxations, the points of both curves, and the searches for lower electronic states (160 atoms): 231 s on one H100.", "HISS relaxation of the perfect supercell, and band edges in the primitive cell, in our DFT code (160 atoms): 34 s on one H200.", "r²SCAN in our DFT code: both charges' relaxations, the points of both curves, and the searches for lower electronic states (160 atoms): 689 s on 32 vCPUs (AMD EPYC 9755).", "r²SCAN relaxation of the perfect supercell, and band edges in the primitive cell, in our DFT code (160 atoms): 12 s on one H200."]}